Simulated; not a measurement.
{"step": "Ge–H + H₂O → Ge–OH + H₂", "site": "a dangling bond on Ge, backed by two O and one Ge", "place": "1.1 Å into the amorphous GeO₂ from interface 1, Ge(001) under GeO₂", "stack": "GeO₂ on Ge(001) (model 2)", "series": ["a molecule that takes the H off one passivated site (at H100, a dangling bond on Ge, backed by two O and one Ge) in a stack of GeO₂ on Ge(001) (model 2), by the molecule"], "model": "The clean cell has 192 atoms and is 11.4 × 11.4 Å in the plane. It repeats 18 Å of Ge and 10 Å of amorphous GeO₂, with no vacuum. In the plane the Ge has r²SCAN's lattice constant (a = 5.677 Å). The film is one small, fully bonded network of about 3.7 g/cm³, which stands in for the glass. The channel's atoms with one, two and three bonds to O number 3, 6 and 1 at interface 1, and 3, 3 and 4 at interface 2. The cell is one of 48 networks that were annealed by switching bonds under a model of springs, with four H atoms on chosen sorts of site. The learned potential PET-MAD relaxed the lowest, and r²SCAN chose among eight for a low energy, a clean gap, a small field in the channel and a usual density. The cell was aged until 47 anneals and pushes with PET-MAD proposed nothing that r²SCAN put 0.01 eV lower. r²SCAN then relaxed its atoms and its period. A real interface has many local structures, and this is only one.", "method": "Plane-wave PAW DFT in our DFT code, with waves that fade out about a cutoff of 510 eV and end at 561, the one k-point (¼, ¼, ¼) and 0.01 eV of Gaussian smearing. A model of springs sketched routes for this step, with its possible partners and the sides from which they meet. A learned potential followed those, and proposed 4 routes. The meta-GGA r²SCAN took a single point at each one's top, and relaxed the ends of each, with all atoms free in a fixed lattice. It ran a climbing-image nudged elastic band of five inner images on 1 of them. The screened hybrid HSE06 then relaxed that route's ends and band again. The values in the double range-separated hybrid HISS are single points on HSE06's structures. The values in r²SCAN+rVV10 and the GGA RPBE are single points on r²SCAN's structures. The periodic images of each stage's fitted dipole are removed by this study's own model of layered dielectrics. Every functional's start, top and end were solved with a search for lower electronic states. This is one step at one site of one model, and another mechanism can be lower. The energies have no vibrations, tunnelling or temperature.", "known_errors": "Against 10 measured activation energies of H₂'s reaction with dangling bonds and of the H's loss, with zero-point terms, HSE06 was 0.35 eV off on average (16% of their size). That missed our marks, but beat predicting no change between like cases. The others' mean misses were: HISS 0.36 eV (17%), r²SCAN 0.39 eV (18%). At the Si and Ge of a channel, its barriers counted from H₂ in the gas were on average 0.33 eV too low (21%), and its energies to free an H atom 0.48 eV too high (18%). Some of the measured barriers count from H₂ dissolved in the oxide, which could move that first error by 0.1 eV (6%) either way. Those are all in Si, SiGe, SiC or SiO₂, and no other material's, passivant's or step's energy was checked. In 162 cases drawn at random, a wider search from another seed found a top over 0.1 eV lower in r²SCAN for 11, by up to 1.05 eV (65% of its barrier). In 124 cases, VASP's r²SCAN barrier on the same structures differed by 0.01 eV on average (0.9%).", "notes": ["In HSE06 and r²SCAN the program warned that an end may lie above its minimum, which would make the barrier from it too low.", "In HSE06 the path passes a well of at least 0.22 eV, so it is more than one step, and only one of its tops was climbed.", "In HSE06 the path dips at least 0.22 eV under its end on that side of the top, so the barrier from that dip is higher."], "conventions": "The reaction energy is the end's less the start's. Each is this route's own local minimum, with the reactants or the products side by side, and their lowest form can lie well under it. Atoms keep their numbers in the clean stack, but for added ones and the site's own H, which follow those, and z runs across the layers. Each near atom is given in one periodic image, so a bond may cross the cell's edge. An IAO charge is an atom's charge in our DFT code's intrinsic atomic orbitals.", "bonds_in_HSE06": {"broken": ["Ge99–H193", "O194–H196"], "formed": ["Ge99–O194", "H193–H196"]}, "barrier_eV": {"HSE06": 1.37, "HISS": 1.55}, "reverse_barrier_eV": {"HSE06": 0.97, "HISS": 1.12}, "reaction_energy_eV": {"HSE06": 0.4, "HISS": 0.42, "r²SCAN": 0.33, "r²SCAN+rVV10": 0.32, "RPBE": 0.39}, "eV over the neutral passivated site alone and H₂O in the gas": {"start": {"HSE06": 0.09, "HISS": 0.0, "r²SCAN": -0.18, "r²SCAN+rVV10": -0.4, "RPBE": 0.55}, "top": {"HSE06": 1.46, "HISS": 1.55}, "end": {"HSE06": 0.49, "HISS": 0.42, "r²SCAN": 0.15, "r²SCAN+rVV10": -0.07, "RPBE": 0.95}}, "agreement_of_the_functionals": {"spread_of_the_barrier": "0.27 eV, or 20% of HSE06's barrier", "all_give_the_reaction_energy_one_sign": true}, "paths": {"HSE06": {"distance_along_it_angstrom": [0.0, 2.64, 5.83, 8.18, 11.99, 13.09, 17.39], "uncorrected_energy_eV": [0.0, 0.02, 0.59, 1.37, 0.18, 0.24, 0.4], "lengths_angstrom": {"Ge99–H193": [1.52, 1.5, 1.55, 2.77, 4.18, 3.7, 2.34], "Ge99–O194": [4.48, 3.58, 2.12, 1.85, 1.75, 1.75, 1.78], "H193–H196": [2.41, 1.97, 1.04, 0.74, 0.74, 0.75], "O194–H196": [0.96, 0.97, 0.97, 1.17, 3.31, 3.63, 2.7]}}, "r²SCAN": {"distance_along_it_angstrom": [0.0, 2.09, 3.94, 6.05, 7.7, 9.42, 11.25], "uncorrected_energy_eV": [0.0, -0.01, 0.14, 0.61, 0.39, 0.33], "lengths_angstrom": {"Ge99–H193": [1.53, 1.51, 1.5, 1.53, 1.96, 2.55, 2.35], "Ge99–O194": [4.49, 3.75, 3.45, 2.37, 1.92, 1.78, 1.79], "H193–H196": [2.41, 2.12, 1.92, 2.12, 1.08, 0.74, 0.75], "O194–H196": [0.97, 0.97, 0.97, 0.97, 1.18, 2.27, 2.69]}}}, "hydrogen's_vibrations_in_r²SCAN": {"moving_atoms_with_all_others_held": ["H193", "H196"], "harmonic_modes_per_cm": {"start": [534, 631, 734, 1184, 2122, 3608], "top": ["1282i", 473, 892, 1316, 1554, 1738], "end": [335, 462, 546, 757, 802, 4310]}, "zero_point_energy_to_add_eV": {"barrier": {"H": -0.176, "D": -0.125}, "reverse_barrier": {"H": -0.077, "D": -0.054}, "reaction_energy": {"H": -0.099, "D": -0.07}}}, "rates": {"about": "Estimates as (kT/h) exp(−barrier/kT), with any zero-point term above, and with no entropy or tunnelling. They are for atoms that already lie as at that end, so the supply of a reactant isn't in them. A barrier under 0.15 eV has none, nor has a path with no top between its ends, or an end that is held or that lies over a dip. The isotope ratio is from the harmonic partition functions of the modes above. An error of 0.1 eV is a factor of 18 at 125 °C, and of 6 at 400 °C.", "forward at 125 °C": {"log10_per_second": {"HISS": -4.5}, "spread_in_decades": 3.4, "rate_over_that_with_D_for_every_moving_H": 5.0}, "forward at 400 °C": {"log10_per_second": {"HISS": 2.9}, "spread_in_decades": 2.0, "rate_over_that_with_D_for_every_moving_H": 2.8}, "reverse at 125 °C": {"spread_in_decades": 0.3, "rate_over_that_with_D_for_every_moving_H": 2.8}, "reverse at 400 °C": {"spread_in_decades": 0.2, "rate_over_that_with_D_for_every_moving_H": 2.3}}, "electrons_in_HSE06": {"gap of Ge, eV": 0.67, "start": {"iao_charges": {"H193": -0.07, "O194": -0.8, "H195": 0.37, "H196": 0.37, "Ge99": 0.97}, "localised orbitals over the valence edge of Ge": [{"eV": -2.79, "spin": "both", "filling": 1.0, "largest_shares": {"O194": 0.47}}]}, "top": {"iao_charges": {"H193": -0.25, "O194": -0.67, "H195": 0.41, "H196": 0.29, "Ge99": 1.22}}, "end": {"iao_charges": {"H193": -0.03, "O194": -0.79, "H195": 0.41, "H196": 0.07, "Ge99": 1.23}}}, "ends_in_HSE06": {"start": [{"atom": "H193", "bonds_angstrom": {"Ge99": 1.523}}, {"atom": "O194", "bonds_angstrom": {"H196": 0.963, "H195": 0.964}, "bond_angles_degrees": [103.7]}, {"atom": "H195", "bonds_angstrom": {"O194": 0.964}}, {"atom": "H196", "bonds_angstrom": {"O194": 0.963}}, {"atom": "Ge99", "bonds_angstrom": {"H193": 1.523, "O133": 1.762, "O165": 1.768, "Ge96": 2.446}, "bond_angles_degrees": [96.8, 104.9, 106.7, 114.1, 116.1, 118.0]}], "end": [{"atom": "H193", "bonds_angstrom": {"H196": 0.747}}, {"atom": "O194", "bonds_angstrom": {"H195": 0.962, "Ge99": 1.776}, "bond_angles_degrees": [116.5]}, {"atom": "H195", "bonds_angstrom": {"O194": 0.962}}, {"atom": "H196", "bonds_angstrom": {"H193": 0.747}}, {"atom": "Ge99", "bonds_angstrom": {"O133": 1.749, "O165": 1.764, "O194": 1.776, "Ge96": 2.434}, "bond_angles_degrees": [98.9, 100.1, 104.8, 111.9, 117.0, 121.6]}]}, "near_atoms_in_HSE06_angstrom": {"start": {"H196": [0.95, 0.25, 2.11], "H193": [-0.24, -0.93, 0.38], "O194": [0.71, 0.08, 3.03], "H195": [0.55, -0.87, 3.05], "Ge119": [1.07, 2.26, 0.2], "Ge99": [-0.39, -1.67, -0.95], "O154": [2.02, 0.86, 0.7], "O185": [-0.38, 2.03, 1.11], "O165": [1.24, -1.36], "Ge96": [-1.69, -0.52, -2.67], "O181": [0.49, 2.23], "O172": [-2.83, 0.6, -1.83], "O135": [-3.02, -1.17, 0.33], "O166": [1.95, -2.46, 1.53], "O157": [2.66, 0.81, -2.31], "O133": [-1.39, -3.12, -0.86], "Ge118": [1.38, 1.89, -2.91], "O144": [-2.27, -0.77, 2.96], "Ge109": [3.55, 1.0, 1.55], "Ge115": [-3.05, -1.89, 1.91], "O189": [0.09, -2.58, 3.52], "Ge108": [1.0, -3.61, 2.42], "O148": [-1.54, 1.83, 3.88], "O140": [0.08, -4.46], "Ge130": [-1.47, -4.23, 0.46], "O180": [-2.42, -3.5, 1.74], "Ge126": [-3.35, -2.62], "O137": [3.33, 1.63, 3.15], "Ge4": [-2.01, 0.24, 4.34], "O138": [0.08, -4.01, -3.07], "O161": [-0.88, -0.62, 5.35], "Ge124": [-0.27, -2.25, 5.21], "O150": [2.55, 0.01, 5.61]}, "top, those over 0.1 Å from the start": {"H196": [0.0, 0.0, 0.0], "H193": [0.14, 0.75, -0.7], "O194": [-0.18, -1.06, 0.46], "H195": [0.7, -1.32, 0.83], "Ge119": [1.03, 2.03, 0.13], "Ge99": [-0.44, -1.91, -1.16], "O154": [2.09, 0.68, 0.67], "O165": [1.24, -2.36, -1.34], "O181": [0.91, 2.81, -1.48], "O172": [-2.77, 0.56, -1.75], "O135": [-3.1, -1.24, 0.36], "O166": [1.96, -2.37, 1.58], "O133": [-1.49, -3.26, -0.87], "Ge118": [1.44, 1.98, -2.91], "O148": [-1.3, 1.75, 3.91], "Ge126": [1.7, -3.42, -2.66], "O137": [3.11, 1.49, 3.21], "O138": [0.09, -3.92, -3.15]}, "end, those over 0.1 Å from the start": {"H196": [0.95, -0.02, -1.03], "H193": [0.27, 0.28, -1.06], "O194": [-0.65, -1.4, 0.64], "H195": [0.03, -0.8, 0.95], "Ge119": [1.19, 2.32, 0.25], "Ge99": [-0.55, -1.92, -1.06], "O154": [2.13, 0.88, 0.63], "O185": [-0.28, 1.98, 1.12], "O165": [1.14, -2.35, -1.29], "Ge96": [-1.77, -0.59, -2.69], "O181": [0.71, 2.56, -1.4], "O172": [-2.77, 0.53, -1.7], "O135": [-3.45, -1.35, 0.37], "O166": [2.06, -2.42], "O133": [-1.58, -3.33, -0.98], "O144": [-0.57, 2.79], "Ge115": [-2.93, -1.89, 1.94], "O189": [0.02, -2.54, 3.44], "Ge108": [0.97, -3.54, 2.36], "O148": [-1.22, 1.75, 3.9], "O140": [0.11, -4.41, 1.1], "O137": [3.17, 1.54, 3.17]}}, "run_times": ["r²SCAN relaxation in our DFT code (192 atoms): 68 s on 16 vCPUs (AMD EPYC).", "r²SCAN single point with a search for lower states in our DFT code, 4 runs (192 to 195 atoms): 164 to 287 s each on 16 vCPUs (AMD EPYC, Intel Xeon).", "sketches of the reaction's routes from a model of springs: 4 s on 2 vCPUs (AMD EPYC).", "searches for saddles and their ends with a learned potential, and not DFT (195 atoms): 56 s on one shared H100.", "r²SCAN single point in our DFT code, 4 runs (195 atoms): 47 to 126 s each on 16 vCPUs (AMD EPYC, Intel Xeon 6975P-C).", "r²SCAN relaxation of a reaction's end in our DFT code, 8 runs (195 atoms): 124 to 349 s each on 16 vCPUs (AMD EPYC, Intel Xeon, Intel Xeon 6975P-C).", "r²SCAN elastic band in our DFT code (195 atoms): 1,546 s on 32 vCPUs (AMD EPYC 9755).", "HSE06 relaxation in our DFT code (192 atoms): 273 s on 32 vCPUs (AMD EPYC).", "HSE06 single point with a search for lower states in our DFT code (192 atoms): 41 s on one H200.", "HSE06 relaxation of a reaction's end in our DFT code, 2 runs (195 atoms): 309 to 453 s each on 32 vCPUs (AMD EPYC, Intel Xeon).", "HSE06 elastic band in our DFT code (195 atoms): 9,883 s on 32 vCPUs (AMD EPYC 9755).", "HSE06 single point with a search for lower states in our DFT code, 3 runs (195 atoms): 788 to 1,135 s each on 32 vCPUs (AMD EPYC).", "HISS single point with a search for lower states in our DFT code, 3 runs (195 atoms): 887 to 1,189 s each on 32 vCPUs (AMD EPYC).", "HISS single point with a search for lower states in our DFT code (192 atoms): 61 s on one H200.", "RPBE single point with a search for lower states in our DFT code, 4 runs (192 to 195 atoms): 139 to 229 s each on 16 vCPUs (AMD EPYC, Intel Xeon).", "r²SCAN+rVV10 single point with a search for lower states in our DFT code, 4 runs (192 to 195 atoms): 179 to 323 s each on 16 vCPUs (AMD EPYC, Intel Xeon).", "r²SCAN displacements of hydrogen in our DFT code, 3 runs (195 atoms): 369 to 534 s each on 16 vCPUs (AMD EPYC)."]}